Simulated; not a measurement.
{"series": "Loss of OtBu from Zr(OtBu)ₙCp₄₋ₙ as a radical, in the gas", "what_changes": "the number of OtBu ligands, n", "about": "These values are gathered from the members' own records, and the series may have further members that aren't given here. A pair of members is compared in the methods that have both. The methods disagree on it if two put it in opposite orders, each by more than any stated margin, and it's otherwise too close to tell if one is within that margin. Signs are counted likewise. A percentage is null where the mean size is within the margin. Agreement between methods doesn't show that they're right.", "quantities": [{"quantity": "the reaction's enthalpy at 298 K, in kJ/mol", "methods_and_checks": ["Single points, in Gaussian bases, on PBE0-D3(BJ) structures, with shared vibrational and spin–orbit terms. CCSD(T) is in a triple-zeta basis, with MP2's correction to quadruple zeta. A member may never have been made. The check that follows covers only the members that are marked as within it. On 30 measured transition metals' bond enthalpies (nearly all to F, Cl or methyl, and none of them to Zr or Hf), ωB97M-V is off by a mean of 18 kJ/mol (4.8%), and passes the marks that were set beforehand."], "members": [{"member": "ZrCp2(OtBu)2", "ωB97M-V": 398.4, "PBE0-D3(BJ)": 379.1, "r²SCAN-D4": 378.8, "ωB97M(2)": 404.0}, {"member": "ZrCp(OtBu)3", "ωB97M-V": 454.7, "PBE0-D3(BJ)": 436.3, "r²SCAN-D4": 432.3, "ωB97M(2)": 458.6}, {"member": "Zr(OtBu)4", "ωB97M-V": 484.9, "PBE0-D3(BJ)": 467.5, "r²SCAN-D4": 459.2, "ωB97M(2)": 486.0}], "agreement": {"margin": 4.0, "all methods": {"on_each_member's_sign": {"agree": 3, "disagree": 0}, "on_each_pair's_order": {"agree": 3, "disagree": 0}}, "PBE0-D3(BJ) against ωB97M-V": {"on_each_member's_sign": {"agree": 3, "disagree": 0}, "on_each_pair's_order": {"agree": 3, "disagree": 0}, "mean_difference": -18.4, "mean_absolute_difference_as_percent_of_the_mean_size": 4.1, "mean_absolute_difference_in_changes_between_members_as_percent_of_their_mean_size": 2.2}, "r²SCAN-D4 against ωB97M-V": {"on_each_member's_sign": {"agree": 3, "disagree": 0}, "on_each_pair's_order": {"agree": 3, "disagree": 0}, "mean_difference": -22.6, "mean_absolute_difference_as_percent_of_the_mean_size": 5.1, "mean_absolute_difference_in_changes_between_members_as_percent_of_their_mean_size": 7.1}, "ωB97M(2) against ωB97M-V": {"on_each_member's_sign": {"agree": 3, "disagree": 0}, "on_each_pair's_order": {"agree": 3, "disagree": 0}, "mean_difference": 3.53, "mean_absolute_difference_as_percent_of_the_mean_size": 0.8, "mean_absolute_difference_in_changes_between_members_as_percent_of_their_mean_size": 5.2}}}, {"quantity": "the length of the bond that breaks, in Å", "methods_and_checks": ["Relaxed in PBE0-D3(BJ), in the DFT code. On 33 measured gas-phase bond lengths, PBE0-D3(BJ) is off by a mean of 0.009 Å (0.5%), and passes the marks that were set beforehand."], "members": [{"member": "ZrCp2(OtBu)2", "PBE0-D3(BJ)": 1.933}, {"member": "ZrCp(OtBu)3", "PBE0-D3(BJ)": 1.928}, {"member": "Zr(OtBu)4", "PBE0-D3(BJ)": 1.925}]}]}